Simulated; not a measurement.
{"formula": "Rb3BiPu2O9", "space_group": "C2", "property": "orbital make-up of the electronic states", "method": {"name": "r²SCAN+U (U = 1 eV on Pu), with Löwdin's projections of the states", "program": "dft", "known_error": "We haven't tested it with a U on an f shell, and without a U another choice of orbitals often changes a share by 10 to 60% of itself, and typically moves a centre by 0.1 eV, or by 0.3 for an early metal's d and 0.7 for a metal's p."}, "notes": ["The DFT code projects the states on free atoms' orbitals, made orthogonal by Löwdin's method, and our own script averages over energy, so counts and shares are approximate.", "A shell's centre is the mean energy of the middle 80% of its filled states, over all its element's atoms, and its marks are the means around their 10% and 90% points. Its count includes its share of the bonds, so a formally empty shell has one too.", "What a shell has below the lowest energy that is counted, as in the 2s bands of N, O and F, is left out, so its count can be short.", "Energies are from the valence-band top, and states are counted down to −12 eV, or −17 for Rb 4p and Bi 6s. A shell may have gaps between its marks, so its centre is a mean and needn't be a level. Weight in a distant band can pull a mark far out, and the centre too.", "The U lowers the filled states of the shell that it acts on and raises the empty ones, so these figures depend on its size.", "In reality the 5f states of Pu are much changed by spin–orbit coupling and by correlation, which are left out, so their figures are only a rough guide.", "The shares of the highest filled and the lowest empty state are means over any states that are degenerate with them. Those within 0.3 eV can differ, since a flatter band nearby can outweigh that state.", "The rest of the states lies in shells that aren't named, such as most elements' outer s, or in no orbital, as between the atoms. Most metals' empty p shells aren't projected on, so their neighbours' counts and shares take in part of that weight.", "The d shell of Pu is wide enough to take in part of the neighbours' states, so its weight in the filled states can be too high.", "These states are calculated without spin–orbit coupling, which would split Bi 6p and Rb 4p.", "The remaining notes are on the crystal's structure and ground state.", "The ground state's two gaps alone don't show whether spin–orbit coupling has inverted the bands.", "With spin–orbit coupling a gap in r²SCAN+U is usually too narrow, unless the bands are inverted, so it needn't be nearer the real one than the gap without.", "r²SCAN+U can choose the wrong magnetic order, or give one to a crystal that really has none."], "caution": "The crystal's structure or ground state is in some doubt; see the notes after the results.", "structure": {"cell": {"a": 10.682, "b": 6.266, "c": 7.613, "beta": 91.11}, "sites": [["Rb", "2a", 0, 0, 0], ["Rb", "4c", 0.1657, 0.5082, 0.6585], ["Bi", "2b", 0, 0.0323, 0.5], ["Pu", "4c", 0.1671, 0.4929, 0.1606], ["O", "2a", 0, 0.4933, 0], ["O", "4c", 0.0851, 0.2555, 0.3352], ["O", "4c", 0.0965, 0.71, 0.2919], ["O", "4c", 0.1741, 0.0054, 0.6888], ["O", "4c", 0.2418, 0.2732, 0.0201]], "relaxed_in": "r²SCAN+U (U = 1 eV on Pu)", "starting_structure": "a calculated one from the Alexandria database"}, "values": {"filled_shells": {"Rb 4p": {"electrons_per_atom": 5.9, "centre_eV": -9.45, "lower_mark_eV": -9.6, "upper_mark_eV": -9.2}, "Bi 6s": {"electrons_per_atom": 1.7, "centre_eV": -8.12, "lower_mark_eV": -12.2, "upper_mark_eV": -0.9}, "Bi 6p": {"electrons_per_atom": 1.4, "centre_eV": -3.39, "lower_mark_eV": -4.9, "upper_mark_eV": -1.3}, "Pu 6d": {"electrons_per_atom": 1.7, "centre_eV": -3.53, "lower_mark_eV": -6.1, "upper_mark_eV": -2.2}, "Pu 5f": {"electrons_per_atom": 4.8, "centre_eV": -2.08, "lower_mark_eV": -3.4, "upper_mark_eV": -0.4}, "O 2p": {"electrons_per_atom": 4.7, "centre_eV": -2.46, "lower_mark_eV": -4.2, "upper_mark_eV": -0.8}}, "shares_within_0.3_eV_of_the_valence_band_top_percent": {"O 2p": 51, "Pu 5f": 38, "Bi 6s": 4, "Pu 6d": 1, "Bi 6p": 1, "the rest": 5}, "shares_within_0.3_eV_of_the_conduction_band_bottom_percent": {"Pu 5f": 78, "O 2p": 17, "Bi 6p": 1, "Pu 6d": 1, "the rest": 3}, "shares_of_the_highest_filled_state_percent": {"O 2p": 51, "Pu 5f": 37, "Bi 6s": 5, "Pu 6d": 1, "Bi 6p": 1, "the rest": 5}, "shares_of_the_lowest_empty_state_percent": {"Pu 5f": 81, "O 2p": 12, "Bi 6p": 2, "the rest": 4}}, "ground_state": {"method": "r²SCAN+U", "program": "dft", "energy_above_hull_meV_per_atom": 24, "magnetic_order": "antiferromagnetic"}, "notes_on_the_results": {"notes": ["The highest energy at which Rb 4p holds most of the states is −9.26 eV, and the next band begins 0.30 eV above that.", "The remaining notes are on the crystal's structure and ground state.", "The crystal's relaxation began in space group P-3m1 with 15 atoms in the primitive cell, and didn't keep that symmetry.", "The ground state's moments on plutonium are the spins alone, without the orbital moments that spin–orbit coupling brings. The real moments on plutonium, and their order, may be quite different, or they may vanish.", "The electrons with a U may settle in several states, and this is the lowest that a search found in this cell. An order of f orbitals can distort a crystal far more here than it really does."]}, "run_times": {"this_property": ["r²SCAN+U single point with density of states (15 atoms, 100 k-points, 800-point k-mesh for the density of states, spin-polarised): 2.1 min on 16 vCPUs (AMD EPYC)."]}}